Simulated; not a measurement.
{"fragment": "NH3", "formula": "H3N", "covered_by": "N(CH3)2*, 5 in the cell, or 4.5 a nm²", "face": "Mo(110)", "about": "Part of a network of reactions for the thermal atomic layer deposition of Mo on itself. The slab was cut from the crystal at rev-vdW-DF2's lattice (a = 3.149 Å), and is 6.7 Å thick, with its lowest 50% of atoms held. In rev-vdW-DF2's tests of this slab with Cl, CO and an adatom, a finer k-mesh than the energies' moved an energy of adsorption by up to 0.03 eV (1.5%), a wider cell (where the site was the same) by 0.02 eV (0.8%), and more held layers by 0.02 eV (0.9%), where the percentages are of those energies' mean size. ", "method": "Plane-wave PAW DFT in our DFT code. rev-vdW-DF2 made the structures and vibrations, from starts that learned potentials proposed, and r²SCAN+rVV10, optB88-vdW and RPBE are single points on those structures. optB88-vdW is close kin to rev-vdW-DF2, so their agreement shows little. RPBE has no dispersion, so it binds large fragments too weakly, to the slab and to each other. A star marks what is adsorbed. Energies are electronic, with no zero-point energy unless they say so. PET-MAD ran with D3 dispersion. The slab is Mo64, with its lowest 32 atoms held, in a cell of 1.12 nm² by 22.5 Å, with a dipole correction. Its k-mesh is 2×2 shifted for structures and 3×3 for energies, which are extrapolated from a Gaussian smearing of 0.2 eV. Each energy had a search for lower electronic states. rev-vdW-DF2's also tested for a magnet, and the other methods have spin only where it found one. In a bond or a structure the slab's atoms are marked (s) and the layer's (l), and z is from the slab's highest atom under the layer alone. Atoms count as bonded within 1.22 times the sum of their covalent radii plus 0.1 Å, and hollows of different stacking aren't told apart. Wavenumbers are with the slab held still, so by the reduced mass the stretch of a bond to one of its atoms is too low, by up to about half where that atom is much the lighter. The layer is held still too, so the stretch of a heavy atom's bond to one of its light atoms can be several times too low. The layer's copies are spectators, and whatever the equation names is added to them. Every structure has that same count, which stay whole on the slab but are arranged anew, and its energy is taken against the layer alone, as its own search arranged it, which needn't be the lowest way. What is added can squeeze the spectators into the rest of a small cell, which can cost more than on a wide face at this coverage. Only a metal atom that is added, bare or in a complex, may bond to spectators, and not if one of its ligands is their like. Any other bond to one counts as another species, and so as another step. Whether such a layer would form, or last at a process's temperature, isn't tested here.", "the_layer_alone_in_rev-vdW-DF2": {"copies_by_their_bonds": {"N to 2 Mo": 3, "H to 1 Mo; N to 2 Mo": 2}}, "known_errors": ["Against 9 binding energies of H, O and small molecules on Ru, Rh and Ir, derived from measurements, the mean absolute error was 0.33 eV (29% of the mean size) in rev-vdW-DF2, 0.49 (43%) in r²SCAN+rVV10, 0.33 (29%) in optB88-vdW and 0.29 (25%) in RPBE. In rev-vdW-DF2, all of them were too strong. RPBE's error is mostly that of NH₃ and two alkanes, which it binds too weakly or not at all. In rev-vdW-DF2, 7 differences between them of over 0.2 eV (0.61 on average) were 25% off, and 100% had the right sign. So rev-vdW-DF2 missed our pass mark (0.2 eV and 25%, with differences under 50% off and 85% right in sign). Trends between faces are barely tested. No measured case had a halogen, a precursor or a large ligand, or was on Mo or a compound.", "That check is of clean faces. Among spectators only two values were checked, water's binding among O on Ru and CO's barrier to burning among O on Rh (with 0.44 of a layer, against the measured 0.5), and the mean absolute error was 0.18 eV (20% of the mean size) in rev-vdW-DF2, 0.33 (37%) in r²SCAN+rVV10, 0.18 (21%) in optB88-vdW and 0.27 (30%) in RPBE. These are too few for a pass.", "A lower arrangement may exist. A fragment that is no step's reactant has seldom had such a start.", "Of 161 random states and tops on covered faces, a search twice as long from another seed found one lower by over 0.1 eV for 29 (18%), by 1.12 eV at most, and only a higher one for 25. It found one for 1 of the 2 that had none.", "In 14 random cases with no spin in the narrower cells, VASP's r²SCAN+rVV10 gave the saddles' heights over their two ends within 0.008 eV of this program's on average (1.0% of their mean size), and 0.04 eV at worst."], "search": "The learned potential PET-MAD relaxed 56 starts, and then 32 changes to the lowest. Another learned potential relaxed the lowest again. DFT relaxed 2 of the proposed structures.", "reaction": "NH3(g) → NH3*", "its_energy_eV": {"covered": {"rev-vdW-DF2": -0.5, "r²SCAN+rVV10": -0.56, "optB88-vdW": -0.57, "RPBE": 0.22, "range": "0.79 eV, 171% of their mean size (0.07 eV without RPBE)", "signs": "differ, but only by RPBE's"}, "clean": {"rev-vdW-DF2": -1.12, "r²SCAN+rVV10": -1.21, "optB88-vdW": -1.12, "RPBE": -0.67}}, "rise_from_the_clean_face_eV": {"rev-vdW-DF2": 0.62, "r²SCAN+rVV10": 0.65, "optB88-vdW": 0.55, "RPBE": 0.88, "range": "0.33 eV, 49% of their mean size (0.10 eV without RPBE)", "signs": "agree"}, "in_rev-vdW-DF2": {"bonded": "N to 1 Mo", "bonded_on_the_clean_face": "N to 1 Mo", "bonds_to_the_slab_Å": {"N1–Mo(s)": [2.31]}, "own_bonds_Å": {"N1–H2": 1.02, "N1–H3": 1.03, "N1–H4": 1.03}, "bader_charge_e": 0.03, "bader_charges_e": {"N1": -1.07, "H2": 0.37, "H3": 0.36, "H4": 0.37}, "work_function_eV": {"the_layer_alone": 3.08, "with_it": 2.82}, "wavenumbers_cm-1": "96 109 136 308 451 486 1083 1561 1567 3291 3405 3419", "to_the_nearest_spectators_Å": ["H3–H(l) 2.15", "H4–H(l) 2.19", "H2–H(l) 2.63"], "structure_Å": "N1 0.00 0.00 2.11; H2 0.09 -0.96 2.44; H3 -0.88 0.38 2.48; H4 0.78 0.55 2.47; Mo(s) 0.00 0.03 -0.20; H(l) -2.69 1.48 2.85; H(l) 2.83 1.05 3.06; H(l) -0.69 -3.47 2.61"}, "run_times": ["a search for a fragment's layers with the learned potential PET-MAD (136 atoms): 2,316 s on 16 vCPUs (AMD EPYC).", "anneals by molecular dynamics, and relaxations with a learned potential, and not DFT (109 atoms): 113 s on one shared H100.", "relaxations with a learned potential, and not DFT, 2 runs (109 to 113 atoms): 2 s each on one shared H100.", "rev-vdW-DF2 relaxation of a slab in our DFT code, 7 runs (109 to 113 atoms): 74 to 183 s each on 16 vCPUs (AMD EPYC, Intel Xeon).", "rev-vdW-DF2 single point on a slab in our DFT code, with a search for lower electronic states, 4 runs (109 to 113 atoms): 26 to 389 s each on 16 vCPUs (AMD EPYC).", "a search for a fragment's poses with the learned potential PET-MAD (68 atoms): 48 s on 16 vCPUs (AMD EPYC).", "a search for a fragment's poses among spectators with the learned potential PET-MAD (113 atoms): 473 s on 16 vCPUs (AMD EPYC).", "r²SCAN+rVV10 single point on a slab in our DFT code, with a search for lower electronic states, 2 runs (109 to 113 atoms): 159 to 589 s each on 16 vCPUs (AMD EPYC, Intel Xeon).", "optB88-vdW single point on a slab in our DFT code, with a search for lower electronic states, 2 runs (109 to 113 atoms): 46 to 75 s each on 16 vCPUs (AMD EPYC).", "RPBE single point on a slab in our DFT code, with a search for lower electronic states, 2 runs (109 to 113 atoms): 58 to 60 s each on 16 vCPUs (AMD EPYC).", "rev-vdW-DF2 force constants of an adsorbate by finite differences in our DFT code (113 atoms): 1,269 s on 16 vCPUs (Intel Xeon)."]}